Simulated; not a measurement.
{"formula": "RbH", "space_group": "Fm-3m", "property": "point defect", "of": {"defect": "H vacancy"}, "method": {"name": "DD-RSH-CAM supercell at one k-point, with the atoms held where r²SCAN+rVV10 left them after a search in PBEsol, and corrected for its size", "program": "VASP 6.6.1, with our DFT code for the band gap and the permittivities, and pydefect 0.10.1 for the correction", "known_error": "Seven anion vacancies' levels were 0.2 eV from measured ones on average."}, "notes": ["Charges from +1 to −1 were calculated, in a supercell of 54 atoms whose images lie 12.6 Å apart. There, at one mean-value k-point, away from Γ, VASP relaxed five defect structures with PBEsol, and then, with r²SCAN+rVV10, the best at each charge that the defect held. A relaxation stops, often at its first step in the second functional, once it is predicted to gain under 4 meV more in the first or 8 meV in the second, and that gain is counted. One that runs out of steps may have up to 50 meV left. The size correction (after Kumagai and Oba) uses a static permittivity of 7.2.", "The remaining notes are on the crystal's structure and ground state.", "The gap in r²SCAN+rVV10 is typically 20 to 30% too narrow, by our tests."], "caution": "The crystal's structure or ground state is in some doubt; see the notes after the results.", "structure": {"cell": {"a": 5.948}, "sites": [["Rb", "4a", 0, 0, 0], ["H", "4b", 0.5, 0.5, 0.5]], "relaxed_in": "r²SCAN+rVV10", "starting_structure": "a measured one, of the deuterated compound, from the Crystallography Open Database"}, "values": {"host_band_gap_eV": 5.74, "stable_charges": [1, 0, -1], "transition_levels": [{"charges": "+1/0", "above_valence_band_eV": 3.67, "below_conduction_band_eV": 2.06}, {"charges": "0/-1", "above_valence_band_eV": 5.2, "below_conduction_band_eV": 0.54}]}, "ground_state": {"method": "r²SCAN+rVV10", "program": "our DFT code", "energy_above_hull_meV_per_atom": 0, "magnetic_order": "none"}, "notes_on_the_results": {"notes": ["VASP then ran DD-RSH-CAM on three of the defect's structures and on the perfect cell, with the atoms held. Those are the states that were stable in r²SCAN or might become so, and the hybrid hasn't tested any other charge. The valence-band top is the perfect cell's highest level, moved by r²SCAN's step from its k-point to the true top, and the gap of 5.7 eV is DD-RSH-CAM's by our DFT code. DD-RSH-CAM's share of exact exchange falls from 100% at short range to 38% at long range, which is the inverse of the crystal's electronic permittivity, and is half way between at 0.4 Å.", "As the Fermi level rises through the gap, the defect's charge goes from +1 to 0, then −1. (+1/0) lies 3.67 eV above the valence-band top and 2.06 eV below the conduction-band bottom. (0/−1) lies 5.20 eV above the valence-band top and 0.54 eV below the conduction-band bottom.", "Counting from the valence-band top, the study from r²SCAN+rVV10's energies, in HSE06's gap of 3.9 eV, has (+1/0) at 2.40 eV. That puts (+1/0) 1.51 eV below HSE06's conduction-band bottom.", "At a charge of +1, its 6 nearest Rb (at first 2.97 Å away) move about 0.2 Å outwards. At a charge of 0, with one unpaired electron and 89% of the atoms' spin on six Rb, its 6 nearest Rb (at first 2.97 Å away) move about 0.1 Å outwards. At a charge of −1, its 6 nearest Rb (at first 2.97 Å away) move about 0.1 Å outwards.", "The remaining notes are on the crystal's structure and ground state.", "Learned potentials relaxed some other structures of this formula and put them higher, and DFT didn't calculate them, so one may still be lower."]}, "run_times": {"this_property": ["Our DFT code, r²SCAN DFPT permittivity and Born charges with their ground state (2 atoms, 6×6×6 k-mesh, further k-points of its own for the field's response): 5 s on 4 vCPUs (AMD EPYC).", "Our DFT code, RPA@r²SCAN dielectric matrix at one q-point with its ground state (2 atoms, 2×2×2 k-mesh, 472 empty bands, 150 eV screening cutoff): 3 s on 4 vCPUs (AMD EPYC).", "Our DFT code, DD-RSH-CAM single point (2 atoms, 5×5×5 k-mesh): 4 s on 16 vCPUs (AMD EPYC).", "Our DFT code, DD-RSH-CAM's screened stand-in single point with band energies (2 atoms, 5×5×5 k-mesh, bands at 1 k-point): 6 s on 16 vCPUs (AMD EPYC).", "Our DFT code, r²SCAN single point, 2 runs (2 atoms): 3 s (6×6×6 k-mesh) and 4 s (9×9×9 k-mesh) on 4 vCPUs (AMD EPYC).", "Our DFT code, r²SCAN single point with band energies, 2 runs (2 atoms, 6×6×6 k-mesh): 4 s (bands at 47 k-points) and 4 s (bands at 3 k-points) on 4 vCPUs.", "Our DFT code, HSE06 single point with band energies (2 atoms, 5×5×5 k-mesh, bands at 1 k-point): 5 s on 16 vCPUs (AMD EPYC).", "Our DFT code, r²SCAN single point with band energies (2 atoms, 7×7×7 k-mesh, bands at 4 k-points): 4 s on 4 vCPUs (AMD EPYC).", "Our DFT code, r²SCAN DFPT Γ-point phonons, permittivity and Born charges with their ground state (2 atoms, 6×6×6 k-mesh, further k-points of its own for the field's response): 8 s on 4 vCPUs (AMD EPYC).", "pydefect, finite-size charge corrections, 7 runs: 2 to 3 s each on 4 vCPUs, summing to 15 s.", "Its runs, timed or not, include those on the perfect crystal, and the semilocal search for the defect's structures."]}}